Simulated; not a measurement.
{"series": "GaN with 4 X on cation sites and 4 Zr on cation sites, in a cell of 48 formula units, stress-free", "what_changes": "the element X", "about": "These values are gathered from the members' own records, and the series may have further members that aren't given here. A pair of members is compared in the methods that have both. The methods disagree on it if two put it in opposite orders, each by more than any stated margin, and it's otherwise too close to tell if one is within that margin. Signs are counted likewise. A percentage is null where the mean size is within the margin. Agreement between methods doesn't show that they're right.", "quantities": [{"quantity": "the rock salt phase's energy over the wurtzite phase's, in meV per formula unit", "methods_and_checks": ["DFT, from structures that the learned potential PET-MAD proposed. Each semilocal functional has its own relaxations, and any other method is a single point on those of r²SCAN+rVV10. Rock salt's cations are always quasi-random. The nearest checks against measurements follow, for r²SCAN+rVV10. The dopant's share past which rock salt is lower than wurtzite, against where it first appears in films: 33% off on 4 values (mark 25%). This missed our marks. It's 49% against 35 to 40% in AlScN, 37% against 58% in ZnMgO, and 19% against 30% in AlCrN."], "members": [{"member": "Mg", "r²SCAN+rVV10": 625.1, "r²SCAN": 679.6, "PBEsol": 593.0, "LDA": 601.2, "HSE06": 683.5}, {"member": "Ca", "r²SCAN+rVV10": 599.1, "r²SCAN": 639.2, "PBEsol": 562.1, "LDA": 570.4, "HSE06": 656.3}, {"member": "Zn", "r²SCAN+rVV10": 690.2, "r²SCAN": 745.4, "PBEsol": 660.9, "LDA": 673.6, "HSE06": 749.3}, {"member": "Be", "r²SCAN+rVV10": 703.2, "r²SCAN": 750.2, "PBEsol": 668.9, "LDA": 681.1, "HSE06": 751.3}, {"member": "Sr", "note": "No value, as the rock salt phase distorted past our own limit of 0.40 Å rms."}], "agreement": {"margin": 2.0, "all methods": {"on_each_member's_sign": {"agree": 4, "disagree": 0}, "on_each_pair's_order": {"agree": 5, "disagree": 0, "too_close_to_tell": 1}}, "r²SCAN against r²SCAN+rVV10": {"on_each_member's_sign": {"agree": 4, "disagree": 0}, "on_each_pair's_order": {"agree": 6, "disagree": 0}, "mean_difference": 49.2, "mean_absolute_difference_as_percent_of_the_mean_size": 7.5, "mean_absolute_difference_in_changes_between_members_as_percent_of_their_mean_size": 14.0}, "PBEsol against r²SCAN+rVV10": {"on_each_member's_sign": {"agree": 4, "disagree": 0}, "on_each_pair's_order": {"agree": 6, "disagree": 0}, "mean_difference": -33.2, "mean_absolute_difference_as_percent_of_the_mean_size": 5.1, "mean_absolute_difference_in_changes_between_members_as_percent_of_their_mean_size": 6.7}, "LDA against r²SCAN+rVV10": {"on_each_member's_sign": {"agree": 4, "disagree": 0}, "on_each_pair's_order": {"agree": 6, "disagree": 0}, "mean_difference": -22.8, "mean_absolute_difference_as_percent_of_the_mean_size": 3.5, "mean_absolute_difference_in_changes_between_members_as_percent_of_their_mean_size": 10.1}, "HSE06 against r²SCAN+rVV10": {"on_each_member's_sign": {"agree": 4, "disagree": 0}, "on_each_pair's_order": {"agree": 5, "disagree": 0, "too_close_to_tell": 1}, "mean_difference": 55.7, "mean_absolute_difference_as_percent_of_the_mean_size": 8.5, "mean_absolute_difference_in_changes_between_members_as_percent_of_their_mean_size": 9.1}}}, {"quantity": "the wurtzite phase's gap, in eV", "methods_and_checks": ["DFT, from structures that the learned potential PET-MAD proposed. Each semilocal functional has its own relaxations, and any other method is a single point on those of r²SCAN+rVV10. The gap counts a defect's level. The nearest checks against measurements follow. The HSE06 gap, against AlScN, AlBN, AlYN and ZnMgO films: 12% off on 13 values (mark 10%); the changes are 39% off; 7 of 8 go the right way. This missed our marks."], "members": [{"member": "Mg", "r²SCAN+rVV10": 2.29, "r²SCAN": 2.29, "PBEsol": 1.82, "LDA": 2.02, "HSE06": 3.13}, {"member": "Ca", "r²SCAN+rVV10": 2.07, "r²SCAN": 2.07, "PBEsol": 1.63, "LDA": 1.81, "HSE06": 2.95}, {"member": "Zn", "r²SCAN+rVV10": 2.05, "r²SCAN": 2.06, "PBEsol": 1.61, "LDA": 1.8, "HSE06": 2.92}, {"member": "Be", "r²SCAN+rVV10": 2.41, "r²SCAN": 2.42, "PBEsol": 1.95, "LDA": 2.14, "HSE06": 3.24}, {"member": "Sr", "r²SCAN+rVV10": 1.77, "r²SCAN": 1.76, "PBEsol": 1.35, "LDA": 1.53, "HSE06": 2.65}], "agreement": {"margin": 0.03, "all methods": {"on_each_member's_sign": {"agree": 5, "disagree": 0}, "on_each_pair's_order": {"agree": 9, "disagree": 0, "too_close_to_tell": 1}}, "r²SCAN against r²SCAN+rVV10": {"on_each_member's_sign": {"agree": 5, "disagree": 0}, "on_each_pair's_order": {"agree": 9, "disagree": 0, "too_close_to_tell": 1}, "mean_difference": 0.002, "mean_absolute_difference_as_percent_of_the_mean_size": 0.3, "mean_absolute_difference_in_changes_between_members_as_percent_of_their_mean_size": 3.3}, "PBEsol against r²SCAN+rVV10": {"on_each_member's_sign": {"agree": 5, "disagree": 0}, "on_each_pair's_order": {"agree": 9, "disagree": 0, "too_close_to_tell": 1}, "mean_difference": -0.446, "mean_absolute_difference_as_percent_of_the_mean_size": 21.1, "mean_absolute_difference_in_changes_between_members_as_percent_of_their_mean_size": 7.9}, "LDA against r²SCAN+rVV10": {"on_each_member's_sign": {"agree": 5, "disagree": 0}, "on_each_pair's_order": {"agree": 9, "disagree": 0, "too_close_to_tell": 1}, "mean_difference": -0.258, "mean_absolute_difference_as_percent_of_the_mean_size": 12.2, "mean_absolute_difference_in_changes_between_members_as_percent_of_their_mean_size": 5.3}, "HSE06 against r²SCAN+rVV10": {"on_each_member's_sign": {"agree": 5, "disagree": 0}, "on_each_pair's_order": {"agree": 9, "disagree": 0, "too_close_to_tell": 1}, "mean_difference": 0.86, "mean_absolute_difference_as_percent_of_the_mean_size": 40.6, "mean_absolute_difference_in_changes_between_members_as_percent_of_their_mean_size": 9.2}}}, {"quantity": "the barrier to uniform reversal by the layered hexagonal structure, in meV per formula unit", "methods_and_checks": ["DFT, from structures that the learned potential PET-MAD proposed. Each semilocal functional has its own relaxations, and any other method is a single point on those of r²SCAN+rVV10. A barrier is its top over the starting state, so it leaves out the larger climb from any lower structure on the way. Barriers have no measured values. The nearest checks against measurements follow, for r²SCAN+rVV10. The steepest slope of a uniform reversal's energy against its polarisation, in stress-free cells, against alloy films' coercive fields: 4.0 times as large on 9 values (mark 50%). This missed our marks. In clamped AlScN it's 6 times. Films switch by nuclei and moving walls. That slope's relative changes, against those of coercive fields: the changes are 39% off; 12 of 14 go the right way. This met our marks."], "members": [{"member": "Mg", "r²SCAN+rVV10": 339.0, "r²SCAN": 346.5, "PBEsol": 319.8, "LDA": 330.6, "HSE06": 340.9}, {"member": "Ca", "r²SCAN+rVV10": 340.0, "r²SCAN": 348.3, "PBEsol": 316.0, "LDA": 324.8, "HSE06": 345.5}, {"member": "Zn", "r²SCAN+rVV10": 362.2, "r²SCAN": 368.2, "PBEsol": 342.2, "LDA": 355.8, "HSE06": 361.8}, {"member": "Be", "r²SCAN+rVV10": 365.0, "r²SCAN": 368.4, "PBEsol": 345.5, "LDA": 359.6, "HSE06": 361.3}, {"member": "Sr", "r²SCAN+rVV10": 383.1, "r²SCAN": 389.2, "PBEsol": 353.7, "LDA": 366.3, "HSE06": 385.9}], "agreement": {"margin": 2.0, "all methods": {"on_each_member's_sign": {"agree": 5, "disagree": 0}, "on_each_pair's_order": {"agree": 8, "disagree": 1, "too_close_to_tell": 1}}, "r²SCAN against r²SCAN+rVV10": {"on_each_member's_sign": {"agree": 5, "disagree": 0}, "on_each_pair's_order": {"agree": 8, "disagree": 0, "too_close_to_tell": 2}, "mean_difference": 6.26, "mean_absolute_difference_as_percent_of_the_mean_size": 1.7, "mean_absolute_difference_in_changes_between_members_as_percent_of_their_mean_size": 10.0}, "PBEsol against r²SCAN+rVV10": {"on_each_member's_sign": {"agree": 5, "disagree": 0}, "on_each_pair's_order": {"agree": 9, "disagree": 0, "too_close_to_tell": 1}, "mean_difference": -22.4, "mean_absolute_difference_as_percent_of_the_mean_size": 6.3, "mean_absolute_difference_in_changes_between_members_as_percent_of_their_mean_size": 22.0}, "LDA against r²SCAN+rVV10": {"on_each_member's_sign": {"agree": 5, "disagree": 0}, "on_each_pair's_order": {"agree": 9, "disagree": 0, "too_close_to_tell": 1}, "mean_difference": -10.4, "mean_absolute_difference_as_percent_of_the_mean_size": 2.9, "mean_absolute_difference_in_changes_between_members_as_percent_of_their_mean_size": 27.9}, "HSE06 against r²SCAN+rVV10": {"on_each_member's_sign": {"agree": 5, "disagree": 0}, "on_each_pair's_order": {"agree": 8, "disagree": 0, "too_close_to_tell": 2}, "mean_difference": 1.22, "mean_absolute_difference_as_percent_of_the_mean_size": 0.8, "mean_absolute_difference_in_changes_between_members_as_percent_of_their_mean_size": 19.1}}}, {"quantity": "the barrier on the lowest free path found, in meV per formula unit", "methods_and_checks": ["DFT, from structures that the learned potential PET-MAD proposed. Each semilocal functional has its own relaxations, and any other method is a single point on those of r²SCAN+rVV10. A barrier is its top over the starting state, so it leaves out the larger climb from any lower structure on the way. On a free path the rows of atoms needn't reverse in step, so its barrier depends on the cell's size. The main method is r²SCAN+rVV10. The other methods have only the saddle that is highest in the main one. Barriers have no measured values. The nearest checks against measurements follow, for r²SCAN+rVV10. The steepest slope of a uniform reversal's energy against its polarisation, in stress-free cells, against alloy films' coercive fields: 4.0 times as large on 9 values (mark 50%). This missed our marks. In clamped AlScN it's 6 times. Films switch by nuclei and moving walls. That slope's relative changes, against those of coercive fields: the changes are 39% off; 12 of 14 go the right way. This met our marks."], "members": [{"member": "Mg", "r²SCAN+rVV10": 102.6, "r²SCAN": 97.0, "PBEsol": 96.0, "LDA": 102.6, "HSE06": 93.4}, {"member": "Ca", "r²SCAN+rVV10": 92.3, "r²SCAN": 87.5, "PBEsol": 85.6, "LDA": 91.3, "HSE06": 84.2}, {"member": "Zn", "r²SCAN+rVV10": 107.1, "r²SCAN": 101.0, "PBEsol": 100.6, "LDA": 107.7, "HSE06": 97.5}, {"member": "Be", "r²SCAN+rVV10": 103.1, "r²SCAN": 97.6, "PBEsol": 96.6, "LDA": 102.7, "HSE06": 93.6}, {"member": "Sr", "r²SCAN+rVV10": 93.4, "r²SCAN": 88.3, "PBEsol": 86.6, "LDA": 92.6, "HSE06": 84.9}], "agreement": {"margin": 2.0, "all methods": {"on_each_member's_sign": {"agree": 5, "disagree": 0}, "on_each_pair's_order": {"agree": 8, "disagree": 0, "too_close_to_tell": 2}}, "r²SCAN against r²SCAN+rVV10": {"on_each_member's_sign": {"agree": 5, "disagree": 0}, "on_each_pair's_order": {"agree": 8, "disagree": 0, "too_close_to_tell": 2}, "mean_difference": -5.42, "mean_absolute_difference_as_percent_of_the_mean_size": 5.4, "mean_absolute_difference_in_changes_between_members_as_percent_of_their_mean_size": 7.9}, "PBEsol against r²SCAN+rVV10": {"on_each_member's_sign": {"agree": 5, "disagree": 0}, "on_each_pair's_order": {"agree": 8, "disagree": 0, "too_close_to_tell": 2}, "mean_difference": -6.62, "mean_absolute_difference_as_percent_of_the_mean_size": 6.6, "mean_absolute_difference_in_changes_between_members_as_percent_of_their_mean_size": 2.0}, "LDA against r²SCAN+rVV10": {"on_each_member's_sign": {"agree": 5, "disagree": 0}, "on_each_pair's_order": {"agree": 8, "disagree": 0, "too_close_to_tell": 2}, "mean_difference": -0.32, "mean_absolute_difference_as_percent_of_the_mean_size": 0.6, "mean_absolute_difference_in_changes_between_members_as_percent_of_their_mean_size": 10.2}, "HSE06 against r²SCAN+rVV10": {"on_each_member's_sign": {"agree": 5, "disagree": 0}, "on_each_pair's_order": {"agree": 8, "disagree": 0, "too_close_to_tell": 2}, "mean_difference": -8.98, "mean_absolute_difference_as_percent_of_the_mean_size": 9.0, "mean_absolute_difference_in_changes_between_members_as_percent_of_their_mean_size": 10.2}}}, {"quantity": "the polarisation that reverses by the layered hexagonal structure, in μC/cm²", "methods_and_checks": ["DFT, from structures that the learned potential PET-MAD proposed. Each semilocal functional has its own relaxations, and any other method is a single point on those of r²SCAN+rVV10. The nearest checks against measurements follow, for r²SCAN+rVV10. The polarisation, against the remanent one of AlScN, AlBN, AlYN, AlGdN, GaScN and ZnMgO films: 7% off on 15 values (mark 10%); the changes are 37% off; 6 of 6 go the right way. This met our marks."], "members": [{"member": "Mg", "r²SCAN+rVV10": 125.9, "r²SCAN": 125.5, "PBEsol": 125.7, "LDA": 128.0}, {"member": "Ca", "r²SCAN+rVV10": 123.0, "r²SCAN": 122.6, "PBEsol": 122.9, "LDA": 125.1}, {"member": "Zn", "r²SCAN+rVV10": 126.6, "r²SCAN": 126.2, "PBEsol": 126.4, "LDA": 128.8}, {"member": "Be", "r²SCAN+rVV10": 129.7, "r²SCAN": 129.1, "PBEsol": 129.4, "LDA": 132.0}, {"member": "Sr", "r²SCAN+rVV10": 122.9, "r²SCAN": 122.4, "PBEsol": 122.7, "LDA": 125.0}], "agreement": {"margin": 0.3, "all methods": {"on_each_member's_sign": {"agree": 5, "disagree": 0}, "on_each_pair's_order": {"agree": 9, "disagree": 0, "too_close_to_tell": 1}}, "r²SCAN against r²SCAN+rVV10": {"on_each_member's_sign": {"agree": 5, "disagree": 0}, "on_each_pair's_order": {"agree": 9, "disagree": 0, "too_close_to_tell": 1}, "mean_difference": -0.46, "mean_absolute_difference_as_percent_of_the_mean_size": 0.4, "mean_absolute_difference_in_changes_between_members_as_percent_of_their_mean_size": 2.9}, "PBEsol against r²SCAN+rVV10": {"on_each_member's_sign": {"agree": 5, "disagree": 0}, "on_each_pair's_order": {"agree": 9, "disagree": 0, "too_close_to_tell": 1}, "mean_difference": -0.2, "mean_absolute_difference_as_percent_of_the_mean_size": 0.2, "mean_absolute_difference_in_changes_between_members_as_percent_of_their_mean_size": 2.3}, "LDA against r²SCAN+rVV10": {"on_each_member's_sign": {"agree": 5, "disagree": 0}, "on_each_pair's_order": {"agree": 9, "disagree": 0, "too_close_to_tell": 1}, "mean_difference": 2.16, "mean_absolute_difference_as_percent_of_the_mean_size": 1.7, "mean_absolute_difference_in_changes_between_members_as_percent_of_their_mean_size": 2.9}}}]}